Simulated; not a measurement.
{"material": "ScCo on CdS(10-10)", "family": "metallic compounds on III–V and II–VI semiconductors", "design": {"semiconductor": "CdS", "face": "(10-10)", "contact": "ScCo"}, "name": "ScCo on CdS(10-10)", "semiconductor": "CdS", "semiconductor_face": "(10-10)", "contact": "ScCo", "contact_structure": "relaxed from COD 1523971", "contact_space_group": "Pm-3m", "spin": "none, so any magnetic order is left out", "terminating_element": null, "segregated_element": null, "method": "Periodic cells of alternating semiconductor and contact, each with two interfaces and its own orientation of the contact, which takes the strain. The learned potential PET-MAD chose each cell's endings and arrangement. Our DFT code then relaxed all but the semiconductor's middle in r²SCAN (PAW, 480 eV). A barrier joins r²SCAN's Fermi level to the bulk's HSE06 band edges through the electrostatic potential in that middle, with spin–orbit coupling in the valence edge. It and the interface energy are means of the cell's two interfaces. The interface energy is against the bulk semiconductor and the strained contact, whose strain energy is the learned potential's, at the chemical potentials given, which are in the middle of any range that is left free, and against the pure element for any added atoms. That with no reservoir has each cell at the potentials that favour it least, of those that the two crystals allow. A relaxation has settled once its forces are under 0.12 eV/Å and the next step promises under 0.03 eV, or once they are under 0.35 eV/Å and two steps have gained under 0.03 eV.", "check_against_measurements": {"summary": "This method failed its comparison with measurements on such contacts. Against 47 published barriers of cleanly laid contacts on III–V crystals, nearly all pure metals and two on an antimony-covered face, it was 0.30 eV off (root mean square), and 0.19 eV too low on average. The difference between two contacts on one crystal was 0.22 eV off, which is worse than the 0.17 eV of predicting none, though the difference between two semiconductors under one metal did beat that. These compounds, the ordered alloys and interface energies are unchecked. So these values are this method's, and aren't known to be a real contact's.", "properties": {}}, "notes": ["every interface is clean and at 0 K; the search lets the outer 3 to 4 Å of each crystal mix, which for a reactive metal can take up most or all of the contact, as that may be only 11 Å thick", "the search is short and can miss the lowest arrangement, and the barriers have no image lowering or band bending", "the k-mesh is shifted to leave out the zone's centre, so states at a band's very edge aren't sampled; a negative barrier means that the Fermi level lies in the band, and its size is rough", "VASP supplied the band edges' small steps from the k-mesh to the true extrema, and the spin–orbit shift", "the comparison with measurements above has no II–VI crystal; in a separate one, electron barriers on ZnS, ZnTe and CdTe were nearly 0.4 eV too low"], "caution": "Some of these results are doubtful; see the notes after them.", "electron_barrier_eV": -0.03, "hole_barrier_eV": 2.19, "hse06_band_gap_eV": 2.16, "interface_energy_J_per_m2": -0.49, "interface_energy_with_no_reservoir_J_per_m2": 0.18, "values_are": "means over the cells", "cells_without_a_result": 0, "barrier_standard_error_eV": 0.1, "barrier_standard_error_is": "from these cells' scatter", "chemical_potentials_against_the_elements_eV": {"Cd": -0.81, "S": -0.81, "Sc": -0.32, "Co": -0.32}, "cells": [{"contact_face": "(100)", "contact_strains_percent": [2.1, -6.3], "area_angstrom2": 113.1, "formula": "Cd56Co48S63Sc60", "electron_barrier_eV": 0.13, "hole_barrier_eV": 2.04, "interface_energy_J_per_m2": -0.78, "rough_electron_barriers_at_the_semiconductors_upper_and_lower_faces_from_the_field_in_its_middle_eV": [-0.02, 0.28], "depth_of_the_deepest_atom_whose_bonding_differs_from_the_bulks_angstrom": 3.7, "k_mesh": [4, 2, 1], "largest_force_eV_per_angstrom": 0.077, "relaxation_settled": true, "thickest_mixed_layer_angstrom": 3.9, "contact_atoms": 108, "contact_atoms_over_3.6_angstrom_from_the_semiconductors": 68, "structure_from_the_learned_potential": {"lattice_angstrom": [[0.0, 6.778, 0.0], [-16.681, 0.0, 0.0], [-5.476, 1.098, 40.97]], "species": ["Sc", "Sc", "Sc", "Sc", "Sc", "Sc", "Sc", "Sc", "Sc", "Sc", "Sc", "Sc", "Co", "Co", "Co", "Co", "Co", "Co", "Co", "Co", "Co", "Co", "Co", "S", "Cd", "Sc", "Sc", "Sc", "Sc", "Sc", "Sc", "Sc", "Sc", "S", "Co", "S", "S", "Sc", "S", "S", "S", "Sc", "S", "S", "Cd", "Cd", "Sc", "Sc", "Cd", "Cd", "S", "Cd", "S", "Cd", "Cd", "S", "S", "Cd", "Cd", "Cd", "S", "S", "Cd", "Cd", "Cd", "S", "S", "Cd", "S", "Cd", "S", "Cd", "S", "Cd", "S", "Cd", "S", "Cd", "S", "Cd", "S", "Cd", "S", "Cd", "S", "Cd", "S", "Cd", "S", "Cd", "S", "Cd", "S", "Cd", "S", "Cd", "S", "Cd", "S", "Cd", "S", "Cd", "S", "Cd", "S", "Cd", "S", "Cd", "S", "Cd", "S", "Cd", "S", "Cd", "S", "Cd", "S", "Cd", "S", "Cd", "S", "Cd", "S", "Cd", "S", "Cd", "S", "Cd", "S", "Cd", "S", "Cd", "S", "S", "Cd", "Cd", "S", "S", "Cd", "Cd", "Cd", "Cd", "Cd", "S", "Sc", "Cd", "Cd", "S", "S", "S", "S", "S", "S", "S", "S", "S", "Sc", "Sc", "Sc", "Sc", "Sc", "Sc", "Sc", "Sc", "Sc", "Sc", "Sc", "Co", "Co", "Co", "Co", "Co", "Co", "Co", "Co", "Co", "Co", "Co", "Co", "Sc", "Sc", "Sc", "Sc", "Sc", "Sc", "Sc", "Sc", "Sc", "Sc", "Sc", "Sc", "Co", "Co", "Co", "Co", "Co", "Co", "Co", "Co", "Co", "Co", "Co", "Co", "Sc", "Sc", "Sc", "Sc", "Sc", "Sc", "Sc", "Sc", "Sc", "Sc", "Sc", "Sc", "Co", "Co", "Co", "Co", "Co", "Co", "Co", "Co", "Co", "Co", "Co", "Co"], "cartesian_positions_angstrom": [[-9.284, 6.506, -18.177], [-7.987, 3.74, -18.164], [-5.157, 4.877, -18.079], [-0.917, 3.085, -18.012], [-10.758, 2.575, -18.053], [-2.294, 5.898, -17.961], [-6.526, 1.037, -17.998], [-13.516, 1.389, -17.977], [-12.047, 5.383, -17.968], [-14.807, 4.176, -17.951], [-16.233, 0.224, -17.946], [-3.728, 2.036, -17.906], [-8.794, 1.64, -16.746], [-1.715, 1.128, -16.559], [-11.461, 0.689, -16.522], [-0.173, 4.895, -16.463], [-14.16, 6.116, -16.397], [-9.754, 4.348, -16.397], [-3.078, 4.056, -16.307], [-12.773, 3.323, -16.327], [-15.647, 2.166, -16.278], [-4.033, -0.009, -16.192], [-9.524, 6.535, -15.61], [-4.933, 4.878, -15.547], [-7.331, 3.136, -15.311], [-6.924, 6.556, -15.198], [-11.671, 5.406, -14.938], [-1.249, 3.117, -14.898], [-0.141, 6.658, -14.808], [-13.567, 1.109, -14.796], [-14.839, 4.258, -14.776], [-4.542, 2.256, -14.68], [-10.283, 2.334, -14.691], [-2.557, 0.765, -14.558], [-8.934, 4.828, -14.124], [-12.573, 3.27, -13.967], [-15.823, 2.049, -13.895], [-3.522, 5.435, -13.57], [-8.918, 0.172, -13.585], [-5.625, 0.162, -12.901], [-12.301, 6.643, -12.778], [-6.817, 4.604, -12.504], [-9.098, 3.312, -12.479], [-4.545, 3.465, -12.335], [-0.763, 4.682, -12.316], [-15.127, 6.165, -12.135], [-10.045, 5.668, -11.79], [-7.757, 1.152, -11.561], [-13.023, 4.295, -11.392], [-12.596, 1.477, -10.72], [-7.805, 5.602, -10.458], [-4.736, 1.095, -10.486], [-2.333, 0.521, -10.444], [-15.526, 3.527, -10.314], [-1.654, 2.961, -10.287], [-10.115, 0.928, -10.104], [-14.92, 0.917, -10.09], [-10.726, 3.506, -9.951], [-6.602, 3.106, -9.622], [-6.269, 0.179, -8.148], [-14.656, 4.154, -7.888], [-2.087, 4.072, -7.97], [-2.15, 6.651, -7.952], [-10.353, 0.001, -7.689], [-14.692, 6.682, -7.718], [-10.392, 4.236, -7.603], [-6.125, 4.396, -7.588], [-8.223, 3.388, -6.557], [-8.232, 0.852, -6.643], [-4.04, 3.297, -6.559], [-4.184, 0.774, -6.671], [-16.727, 3.348, -6.6], [-16.802, 0.778, -6.641], [-12.605, 3.366, -6.59], [-12.532, 0.806, -6.668], [-4.17, 0.003, -4.214], [-4.17, 4.226, -4.214], [-16.681, 0.003, -4.214], [-16.681, 4.226, -4.214], [-12.511, 0.003, -4.214], [-12.511, 4.226, -4.214], [-8.341, 0.003, -4.214], [-8.341, 4.226, -4.214], [-6.256, 3.392, -3.01], [-6.256, 0.837, -3.01], [-2.085, 3.392, -3.01], [-2.085, 0.837, -3.01], [-14.596, 3.392, -3.01], [-14.596, 0.837, -3.01], [-10.426, 3.392, -3.01], [-10.426, 0.837, -3.01], [-2.085, 0.003, -0.602], [-2.085, 4.226, -0.602], [-14.596, 0.003, -0.602], [-14.596, 4.226, -0.602], [-10.426, 0.003, -0.602], [-10.426, 4.226, -0.602], [-6.256, 0.003, -0.602], [-6.256, 4.226, -0.602], [-4.17, 3.392, 0.602], [-4.17, 0.837, 0.602], [-16.681, 3.392, 0.602], [-16.681, 0.837, 0.602], [-12.511, 3.392, 0.602], [-12.511, 0.837, 0.602], [-8.341, 3.392, 0.602], [-8.341, 0.837, 0.602], [-16.681, 0.003, 3.01], [-16.681, 4.226, 3.01], [-12.511, 0.003, 3.01], [-12.511, 4.226, 3.01], [-8.341, 0.003, 3.01], [-8.341, 4.226, 3.01], [-4.17, 0.003, 3.01], [-4.17, 4.226, 3.01], [-2.085, 3.392, 4.214], [-2.085, 0.837, 4.214], [-14.596, 3.392, 4.214], [-14.596, 0.837, 4.214], [-10.426, 3.392, 4.214], [-10.426, 0.837, 4.214], [-6.256, 3.392, 4.214], [-6.256, 0.837, 4.214], [-14.638, 0.004, 6.59], [-14.662, 4.233, 6.595], [-10.348, -0.0, 6.588], [-10.426, 4.24, 6.564], [-6.166, -0.019, 6.589], [-6.252, 4.203, 6.681], [-2.076, -0.004, 6.617], [-2.158, 4.206, 6.685], [-12.508, 3.391, 7.659], [-12.467, 0.781, 7.662], [-4.153, 0.891, 7.89], [-8.378, 3.525, 7.881], [-0.061, 3.452, 7.893], [-8.269, 0.878, 7.878], [-16.67, 0.876, 7.886], [-4.201, 3.503, 8.167], [-4.172, 5.95, 9.755], [-13.749, 4.178, 10.043], [-12.488, 1.65, 10.041], [-16.249, 6.745, 10.168], [-16.311, 4.256, 10.262], [-8.312, 1.096, 10.332], [-9.162, 4.4, 10.359], [-4.56, 3.604, 11.266], [-13.738, 6.511, 11.318], [-10.412, 1.08, 11.539], [-7.184, 2.795, 11.68], [-4.014, 0.811, 11.772], [-7.414, 6.169, 11.842], [-0.378, 1.431, 12.19], [-10.823, 4.269, 12.604], [-1.857, 4.476, 12.635], [-13.919, 2.938, 12.621], [-16.222, 3.702, 13.183], [-6.026, 1.168, 13.402], [-2.711, 2.246, 13.49], [-9.502, 6.229, 13.496], [-14.826, 0.755, 13.452], [-13.042, 5.12, 13.471], [-3.851, 5.637, 13.585], [-6.563, 4.461, 13.605], [-8.999, 2.794, 13.62], [-11.838, 1.864, 13.569], [-0.939, 6.452, 13.818], [-4.503, 3.35, 15.011], [-14.065, 2.879, 14.958], [-1.68, 4.369, 15.009], [-11.138, 3.979, 15.008], [-15.463, 5.625, 14.985], [-0.208, 1.74, 15.03], [-12.709, 0.114, 15.144], [-5.723, 6.171, 15.251], [-8.44, 4.895, 15.269], [-2.933, 0.458, 15.261], [-7.159, 2.304, 15.289], [-9.949, 1.204, 15.261], [-16.187, 3.659, 16.538], [-7.833, 0.247, 16.638], [-5.043, 1.387, 16.664], [-10.619, 5.937, 16.628], [-13.398, 4.83, 16.59], [-2.277, 2.496, 16.668], [-14.81, 0.875, 16.598], [-3.653, 5.273, 16.722], [-12.028, 2.05, 16.679], [-6.419, 4.203, 16.799], [-9.222, 3.09, 16.814], [-0.872, 6.457, 16.781], [-12.701, 0.018, 18.188], [-11.316, 3.986, 18.236], [-9.921, 1.113, 18.28], [-15.474, 5.629, 18.2], [-14.111, 2.85, 18.167], [-2.97, 0.525, 18.276], [-1.573, 4.462, 18.245], [-0.193, 1.686, 18.243], [-5.743, 6.193, 18.302], [-4.347, 3.329, 18.321], [-8.53, 5.084, 18.314], [-7.128, 2.21, 18.33], [-13.39, 4.816, 19.722], [-12.003, 1.996, 19.803], [-10.62, 5.946, 19.788], [-16.177, 3.653, 19.751], [-14.781, 0.845, 19.718], [-3.658, 5.322, 19.86], [-2.27, 2.498, 19.837], [-0.883, 6.472, 19.855], [-6.446, 4.206, 19.878], [-5.05, 1.372, 19.863], [-9.227, 3.103, 19.904], [-7.835, 0.262, 19.855], [-12.659, 0.041, 21.339], [-11.32, 3.979, 21.374], [-9.928, 1.15, 21.45], [-15.473, 5.625, 21.31], [-14.074, 2.849, 21.32], [-2.948, 0.502, 21.419], [-1.579, 4.49, 21.4], [-0.195, 1.666, 21.35], [-5.725, 6.166, 21.412], [-4.345, 3.328, 21.426], [-8.562, 5.082, 21.443], [-7.15, 2.224, 21.476]]}, "structure_relaxed_in_r2scan": {"lattice_angstrom": [[0.0, 6.778, 0.0], [-16.681, 0.0, 0.0], [-5.435, 1.067, 41.024]], "species": ["Sc", "Sc", "Sc", "Sc", "Sc", "Sc", "Sc", "Sc", "Sc", "Sc", "Sc", "Sc", "Co", "Co", "Co", "Co", "Co", "Co", "Co", "Co", "Co", "Co", "Co", "S", "Cd", "Sc", "Sc", "Sc", "Sc", "Sc", "Sc", "Sc", "Sc", "S", "Co", "S", "S", "Sc", "S", "S", "S", "Sc", "S", "S", "Cd", "Cd", "Sc", "Sc", "Cd", "Cd", "S", "Cd", "S", "Cd", "Cd", "S", "S", "Cd", "Cd", "Cd", "S", "S", "Cd", "Cd", "Cd", "S", "S", "Cd", "S", "Cd", "S", "Cd", "S", "Cd", "S", "Cd", "S", "Cd", "S", "Cd", "S", "Cd", "S", "Cd", "S", "Cd", "S", "Cd", "S", "Cd", "S", "Cd", "S", "Cd", "S", "Cd", "S", "Cd", "S", "Cd", "S", "Cd", "S", "Cd", "S", "Cd", "S", "Cd", "S", "Cd", "S", "Cd", "S", "Cd", "S", "Cd", "S", "Cd", "S", "Cd", "S", "Cd", "S", "Cd", "S", "Cd", "S", "Cd", "S", "Cd", "S", "Cd", "S", "S", "Cd", "Cd", "S", "S", "Cd", "Cd", "Cd", "Cd", "Cd", "S", "Sc", "Cd", "Cd", "S", "S", "S", "S", "S", "S", "S", "S", "S", "Sc", "Sc", "Sc", "Sc", "Sc", "Sc", "Sc", "Sc", "Sc", "Sc", "Sc", "Co", "Co", "Co", "Co", "Co", "Co", "Co", "Co", "Co", "Co", "Co", "Co", "Sc", "Sc", "Sc", "Sc", "Sc", "Sc", "Sc", "Sc", "Sc", "Sc", "Sc", "Sc", "Co", "Co", "Co", "Co", "Co", "Co", "Co", "Co", "Co", "Co", "Co", "Co", "Sc", "Sc", "Sc", "Sc", "Sc", "Sc", "Sc", "Sc", "Sc", "Sc", "Sc", "Sc", "Co", "Co", "Co", "Co", "Co", "Co", "Co", "Co", "Co", "Co", "Co", "Co"], "cartesian_positions_angstrom": [[-9.325, 6.536, -18.168], [-8.005, 3.79, -18.155], [-5.182, 4.902, -18.148], [-0.974, 3.126, -18.034], [-10.788, 2.611, -18.105], [-2.327, 5.927, -17.993], [-6.594, 1.048, -18.032], [-13.548, 1.426, -17.99], [-12.075, 5.446, -17.987], [-14.85, 4.221, -17.974], [-16.275, 0.274, -17.979], [-3.781, 2.026, -17.953], [-8.865, 1.709, -16.784], [-1.746, 1.186, -16.579], [-11.516, 0.771, -16.529], [-0.203, 4.948, -16.492], [-14.216, 6.169, -16.425], [-9.82, 4.321, -16.417], [-3.065, 4.04, -16.379], [-12.768, 3.37, -16.37], [-15.687, 2.215, -16.322], [-4.034, -0.026, -16.212], [-9.593, 6.5, -15.66], [-4.964, 4.826, -15.647], [-7.356, 3.068, -15.279], [-6.937, 6.568, -15.167], [-11.752, 5.482, -14.97], [-1.277, 3.177, -14.904], [-0.186, 6.706, -14.818], [-13.64, 1.141, -14.797], [-14.866, 4.321, -14.802], [-4.561, 2.322, -14.638], [-10.349, 2.342, -14.737], [-2.619, 0.792, -14.61], [-8.965, 4.822, -14.213], [-12.605, 3.304, -13.998], [-15.862, 2.117, -13.936], [-3.58, 5.448, -13.67], [-8.95, 0.152, -13.668], [-5.634, 0.121, -12.925], [-12.374, 6.655, -12.732], [-6.848, 4.507, -12.429], [-9.163, 3.355, -12.562], [-4.48, 3.472, -12.353], [-0.893, 4.812, -12.275], [-15.155, 6.195, -12.187], [-10.045, 5.73, -11.806], [-7.705, 1.203, -11.713], [-12.937, 4.348, -11.397], [-12.661, 1.533, -10.638], [-7.907, 5.726, -10.521], [-4.691, 0.852, -10.321], [-2.205, 0.464, -10.486], [-15.456, 3.601, -10.422], [-1.544, 2.907, -10.281], [-10.234, 0.994, -10.086], [-14.974, 0.929, -10.099], [-10.65, 3.592, -9.941], [-6.571, 3.084, -9.799], [-6.147, 0.1, -8.055], [-14.652, 4.161, -7.887], [-2.074, 4.059, -7.964], [-2.068, 6.627, -7.991], [-10.32, 0.008, -7.692], [-14.667, 6.685, -7.746], [-10.386, 4.241, -7.547], [-6.118, 4.299, -7.659], [-8.201, 3.372, -6.576], [-8.184, 0.832, -6.637], [-4.044, 3.288, -6.577], [-4.054, 0.756, -6.614], [-16.714, 3.353, -6.616], [-16.758, 0.783, -6.626], [-12.61, 3.369, -6.605], [-12.52, 0.809, -6.656], [-4.17, 0.003, -4.214], [-4.17, 4.226, -4.214], [-16.681, 0.003, -4.214], [-16.681, 4.226, -4.214], [-12.511, 0.003, -4.214], [-12.511, 4.226, -4.214], [-8.341, 0.003, -4.214], [-8.341, 4.226, -4.214], [-6.256, 3.392, -3.01], [-6.256, 0.837, -3.01], [-2.085, 3.392, -3.01], [-2.085, 0.837, -3.01], [-14.596, 3.392, -3.01], [-14.596, 0.837, -3.01], [-10.426, 3.392, -3.01], [-10.426, 0.837, -3.01], [-2.085, 0.003, -0.602], [-2.085, 4.226, -0.602], [-14.596, 0.003, -0.602], [-14.596, 4.226, -0.602], [-10.426, 0.003, -0.602], [-10.426, 4.226, -0.602], [-6.256, 0.003, -0.602], [-6.256, 4.226, -0.602], [-4.17, 3.392, 0.602], [-4.17, 0.837, 0.602], [-16.681, 3.392, 0.602], [-16.681, 0.837, 0.602], [-12.511, 3.392, 0.602], [-12.511, 0.837, 0.602], [-8.341, 3.392, 0.602], [-8.341, 0.837, 0.602], [-16.681, 0.003, 3.01], [-16.681, 4.226, 3.01], [-12.511, 0.003, 3.01], [-12.511, 4.226, 3.01], [-8.341, 0.003, 3.01], [-8.341, 4.226, 3.01], [-4.17, 0.003, 3.01], [-4.17, 4.226, 3.01], [-2.085, 3.392, 4.214], [-2.085, 0.837, 4.214], [-14.596, 3.392, 4.214], [-14.596, 0.837, 4.214], [-10.426, 3.392, 4.214], [-10.426, 0.837, 4.214], [-6.256, 3.392, 4.214], [-6.256, 0.837, 4.214], [-14.64, -0.005, 6.591], [-14.679, 4.232, 6.588], [-10.337, -0.009, 6.593], [-10.474, 4.236, 6.563], [-6.172, -0.01, 6.602], [-6.282, 4.215, 6.661], [-2.1, -0.0, 6.629], [-2.175, 4.214, 6.667], [-12.549, 3.39, 7.716], [-12.468, 0.77, 7.636], [-4.166, 0.873, 7.914], [-8.413, 3.534, 7.888], [-0.084, 3.444, 7.889], [-8.274, 0.881, 7.864], [-16.679, 0.875, 7.842], [-4.229, 3.498, 8.15], [-4.214, 5.882, 9.787], [-13.792, 4.154, 10.122], [-12.487, 1.614, 10.045], [-16.28, 6.733, 10.155], [-16.352, 4.247, 10.243], [-8.282, 1.042, 10.354], [-9.275, 4.35, 10.366], [-4.575, 3.569, 11.35], [-13.761, 6.514, 11.296], [-10.39, 1.03, 11.534], [-7.187, 2.77, 11.658], [-4.027, 0.864, 11.718], [-7.394, 6.12, 11.839], [-0.376, 1.424, 12.114], [-10.852, 4.22, 12.622], [-1.818, 4.491, 12.71], [-13.932, 2.926, 12.662], [-16.226, 3.674, 13.277], [-6.059, 1.128, 13.394], [-2.712, 2.26, 13.493], [-9.512, 6.182, 13.476], [-14.837, 0.744, 13.481], [-13.052, 5.13, 13.48], [-3.832, 5.677, 13.577], [-6.558, 4.436, 13.643], [-8.984, 2.767, 13.594], [-11.832, 1.82, 13.561], [-0.919, 6.511, 13.825], [-4.47, 3.387, 15.111], [-14.066, 2.88, 14.997], [-1.669, 4.421, 15.072], [-11.124, 3.973, 15.038], [-15.455, 5.628, 15.046], [-0.221, 1.742, 15.133], [-12.705, 0.104, 15.151], [-5.704, 6.159, 15.266], [-8.438, 4.924, 15.292], [-2.943, 0.499, 15.264], [-7.148, 2.316, 15.282], [-9.919, 1.19, 15.259], [-16.175, 3.668, 16.582], [-7.813, 0.253, 16.657], [-5.042, 1.401, 16.688], [-10.604, 5.939, 16.648], [-13.378, 4.83, 16.616], [-2.282, 2.508, 16.702], [-14.79, 0.867, 16.631], [-3.661, 5.307, 16.74], [-12.006, 2.031, 16.68], [-6.418, 4.209, 16.81], [-9.207, 3.087, 16.794], [-0.873, 6.472, 16.793], [-12.686, 0.022, 18.227], [-11.303, 3.977, 18.249], [-9.903, 1.119, 18.29], [-15.465, 5.632, 18.229], [-14.09, 2.85, 18.2], [-2.972, 0.541, 18.311], [-1.572, 4.476, 18.274], [-0.186, 1.699, 18.26], [-5.734, 6.203, 18.324], [-4.341, 3.348, 18.338], [-8.52, 5.082, 18.316], [-7.12, 2.219, 18.34], [-13.378, 4.822, 19.765], [-11.988, 1.994, 19.823], [-10.598, 5.945, 19.799], [-16.164, 3.655, 19.78], [-14.77, 0.855, 19.765], [-3.659, 5.341, 19.882], [-2.269, 2.508, 19.868], [-0.875, 6.482, 19.871], [-6.439, 4.212, 19.892], [-5.047, 1.381, 19.883], [-9.21, 3.099, 19.899], [-7.819, 0.26, 19.872], [-12.655, 0.04, 21.356], [-11.31, 3.978, 21.387], [-9.908, 1.142, 21.447], [-15.463, 5.632, 21.335], [-14.064, 2.859, 21.355], [-2.946, 0.518, 21.444], [-1.576, 4.502, 21.422], [-0.189, 1.681, 21.368], [-5.719, 6.171, 21.435], [-4.34, 3.343, 21.45], [-8.543, 5.07, 21.454], [-7.139, 2.23, 21.478]]}}, {"contact_face": "(100)", "contact_strains_percent": [1.8, -6.0], "area_angstrom2": 113.1, "formula": "Cd49Co48S57Sc60", "electron_barrier_eV": 0.12, "hole_barrier_eV": 2.04, "interface_energy_J_per_m2": -0.68, "rough_electron_barriers_at_the_semiconductors_upper_and_lower_faces_from_the_field_in_its_middle_eV": [-0.02, 0.26], "depth_of_the_deepest_atom_whose_bonding_differs_from_the_bulks_angstrom": 4.0, "k_mesh": [4, 2, 1], "largest_force_eV_per_angstrom": 0.033, "relaxation_settled": true, "thickest_mixed_layer_angstrom": 3.6, "contact_atoms": 108, "contact_atoms_over_3.6_angstrom_from_the_semiconductors": 65, "structure_from_the_learned_potential": {"lattice_angstrom": [[8.341, 0.0, 0.0], [0.0, 13.555, 0.0], [3.957, 5.009, 38.234]], "species": ["Sc", "Sc", "Sc", "Sc", "Sc", "Sc", "Sc", "Sc", "Sc", "Sc", "Sc", "Sc", "Co", "Co", "Co", "Co", "Co", "Co", "Co", "Co", "Co", "Co", "Co", "Co", "Sc", "Sc", "Sc", "Sc", "Sc", "Sc", "Sc", "Sc", "Sc", "Sc", "Sc", "Sc", "S", "S", "S", "S", "S", "S", "S", "S", "Cd", "Cd", "Cd", "Cd", "Cd", "Cd", "S", "Cd", "S", "S", "S", "Cd", "Cd", "S", "Cd", "S", "Cd", "S", "Cd", "S", "Cd", "S", "Cd", "S", "Cd", "S", "Cd", "S", "Cd", "S", "Cd", "S", "Cd", "S", "Cd", "S", "Cd", "S", "Cd", "S", "Cd", "S", "Cd", "S", "Cd", "S", "Cd", "S", "Cd", "S", "Cd", "S", "Cd", "S", "Cd", "S", "Cd", "S", "Cd", "S", "Cd", "S", "Cd", "S", "Cd", "S", "Cd", "S", "Cd", "S", "Cd", "S", "Cd", "S", "Cd", "S", "Cd", "S", "S", "Cd", "S", "Cd", "S", "Cd", "Cd", "Cd", "Cd", "Sc", "S", "Cd", "Cd", "S", "Sc", "S", "S", "S", "Sc", "S", "S", "Sc", "Sc", "Sc", "Sc", "Sc", "Sc", "Sc", "Sc", "Co", "Sc", "S", "S", "Co", "Co", "Co", "Co", "Co", "Co", "Co", "Co", "Co", "Co", "Co", "Sc", "Sc", "Sc", "Sc", "Sc", "Sc", "Sc", "Sc", "Sc", "Sc", "Sc", "Sc", "Co", "Co", "Co", "Co", "Co", "Co", "Co", "Co", "Co", "Co", "Co", "Co", "Sc", "Sc", "Sc", "Sc", "Sc", "Sc", "Sc", "Sc", "Sc", "Sc", "Sc", "Sc", "Co", "Co", "Co", "Co", "Co", "Co", "Co", "Co", "Co", "Co", "Co", "Co"], "cartesian_positions_angstrom": [[6.231, 3.902, -15.675], [2.099, 12.934, -15.719], [-0.012, 10.67, -15.764], [4.172, 10.668, -15.73], [6.229, 12.935, -15.721], [2.101, 3.905, -15.657], [-0.009, 1.647, -15.682], [6.246, 8.412, -15.689], [0.012, 6.171, -15.674], [2.084, 8.417, -15.662], [4.17, 1.641, -15.627], [4.148, 6.151, -15.627], [8.32, 12.928, -14.27], [-0.011, 3.958, -14.204], [6.248, 6.161, -14.153], [4.184, 8.39, -14.119], [8.307, 8.408, -14.118], [6.252, 10.671, -14.054], [2.07, 10.673, -14.062], [2.06, 1.623, -14.014], [4.18, 12.92, -14.041], [6.275, 1.624, -13.988], [4.178, 3.918, -13.918], [2.079, 6.196, -13.934], [6.462, 3.908, -12.54], [1.956, 12.9, -12.641], [1.886, 3.917, -12.544], [4.162, 10.656, -12.608], [-0.009, 10.665, -12.596], [6.374, 12.891, -12.563], [4.166, 1.578, -12.47], [0.003, 1.524, -12.46], [2.098, 8.508, -12.449], [6.212, 8.524, -12.452], [8.15, 6.319, -12.485], [4.339, 6.198, -12.403], [4.192, 3.788, -11.432], [2.042, 6.227, -11.45], [4.13, 12.862, -11.342], [8.33, 3.469, -10.825], [0.062, 12.847, -10.9], [6.28, 6.461, -10.76], [0.096, 9.048, -10.63], [4.053, 9.083, -10.616], [6.29, 10.68, -10.234], [2.035, 10.734, -10.132], [2.147, 2.18, -9.65], [6.206, 2.15, -9.636], [6.268, 6.588, -8.107], [6.229, 0.079, -7.889], [2.094, 4.177, -7.824], [2.1, 0.145, -7.825], [6.229, 4.091, -7.811], [6.244, 11.101, -7.81], [2.095, 11.156, -7.719], [2.086, 6.596, -7.355], [4.179, 10.164, -6.623], [4.28, 7.598, -6.72], [4.158, 3.372, -6.583], [4.183, 0.83, -6.551], [-0.011, 10.189, -6.634], [-0.098, 7.611, -6.719], [-0.005, 3.373, -6.607], [-0.024, 0.823, -6.595], [0.0, 0.003, -4.214], [0.0, 11.004, -4.214], [0.0, 6.781, -4.214], [0.0, 4.226, -4.214], [4.17, 0.003, -4.214], [4.17, 11.004, -4.214], [4.17, 6.781, -4.214], [4.17, 4.226, -4.214], [6.256, 10.169, -3.01], [6.256, 7.615, -3.01], [6.256, 3.392, -3.01], [6.256, 0.837, -3.01], [2.085, 10.169, -3.01], [2.085, 7.615, -3.01], [2.085, 3.392, -3.01], [2.085, 0.837, -3.01], [2.085, 0.003, -0.602], [2.085, 11.004, -0.602], [2.085, 6.781, -0.602], [2.085, 4.226, -0.602], [6.256, 0.003, -0.602], [6.256, 11.004, -0.602], [6.256, 6.781, -0.602], [6.256, 4.226, -0.602], [0.0, 10.169, 0.602], [0.0, 7.615, 0.602], [0.0, 3.392, 0.602], [0.0, 0.837, 0.602], [4.17, 10.169, 0.602], [4.17, 7.615, 0.602], [4.17, 3.392, 0.602], [4.17, 0.837, 0.602], [4.17, 0.003, 3.01], [4.17, 11.004, 3.01], [4.17, 6.781, 3.01], [4.17, 4.226, 3.01], [0.0, 0.003, 3.01], [0.0, 11.004, 3.01], [0.0, 6.781, 3.01], [0.0, 4.226, 3.01], [2.085, 10.169, 4.214], [2.085, 7.615, 4.214], [2.085, 3.392, 4.214], [2.085, 0.837, 4.214], [6.256, 10.169, 4.214], [6.256, 7.615, 4.214], [6.256, 3.392, 4.214], [6.256, 0.837, 4.214], [6.212, 0.015, 6.596], [6.446, 11.03, 6.543], [6.138, 6.804, 6.646], [6.22, 4.226, 6.687], [2.086, 0.076, 6.574], [2.159, 11.048, 6.574], [2.201, 6.746, 6.607], [2.018, 4.179, 6.763], [4.297, 10.216, 7.639], [0.02, 7.554, 7.73], [4.154, 0.778, 7.853], [4.164, 3.341, 7.899], [8.317, 0.82, 7.837], [8.22, 3.368, 7.988], [4.139, 7.694, 7.948], [0.202, 10.212, 7.932], [3.737, 12.398, 9.63], [6.366, 10.652, 9.753], [0.668, 13.029, 9.817], [0.088, 8.031, 10.1], [4.256, 4.476, 10.278], [3.851, 8.851, 10.429], [1.621, 10.601, 10.601], [7.916, 3.542, 10.628], [1.909, 4.24, 10.976], [6.314, 7.34, 11.152], [4.352, 0.694, 11.427], [1.72, 6.653, 11.531], [4.947, 3.003, 12.144], [6.13, 11.278, 12.331], [0.122, 0.331, 12.46], [4.233, 6.359, 12.709], [7.916, 6.326, 13.002], [3.756, 11.102, 13.131], [-0.055, 2.812, 13.104], [1.873, 8.702, 13.15], [6.117, 8.893, 13.19], [0.146, 11.359, 13.176], [2.549, 0.542, 13.223], [1.856, 5.105, 13.273], [5.968, 0.121, 13.288], [2.665, 3.115, 13.387], [6.126, 4.578, 13.747], [4.113, 4.457, 14.507], [6.178, 2.456, 14.559], [3.967, 8.845, 14.624], [8.143, 8.858, 14.664], [6.07, 11.166, 14.668], [5.958, 6.614, 14.72], [8.178, 13.47, 14.733], [1.925, 11.06, 14.786], [1.799, 6.763, 14.851], [3.964, 13.087, 14.858], [7.995, 4.599, 14.868], [3.944, 2.041, 15.994], [1.882, 4.389, 16.127], [3.922, 6.684, 16.231], [8.12, 11.144, 16.272], [6.043, 8.909, 16.294], [1.872, 13.36, 16.283], [8.165, 2.129, 16.245], [3.984, 11.078, 16.327], [1.861, 8.912, 16.327], [6.07, 13.42, 16.303], [8.101, 6.701, 16.341], [5.984, 4.406, 16.427], [8.112, 8.92, 17.892], [3.961, 8.886, 17.886], [1.866, 11.164, 17.875], [8.136, 13.435, 17.814], [6.056, 11.164, 17.861], [3.961, 13.434, 17.808], [1.904, 2.144, 17.772], [8.15, 4.39, 17.8], [6.029, 2.125, 17.768], [3.901, 4.371, 17.788], [1.866, 6.636, 17.841], [6.009, 6.667, 17.881], [8.127, 11.175, 19.434], [3.955, 11.17, 19.433], [1.875, 13.438, 19.405], [8.126, 2.135, 19.358], [6.038, 13.432, 19.413], [3.955, 2.135, 19.292], [1.864, 4.386, 19.353], [8.119, 6.647, 19.444], [6.03, 4.387, 19.433], [3.944, 6.643, 19.408], [1.866, 8.908, 19.442], [6.039, 8.913, 19.443], [8.118, 8.904, 21.007], [3.956, 8.908, 20.99], [1.862, 11.168, 20.993], [8.118, 13.431, 20.96], [6.047, 11.173, 20.997], [3.96, 13.434, 20.958], [1.864, 2.136, 20.934], [8.124, 4.386, 20.942], [6.042, 2.128, 20.947], [3.944, 4.382, 20.942], [1.853, 6.644, 20.991], [6.045, 6.649, 20.999]]}, "structure_relaxed_in_r2scan": {"lattice_angstrom": [[8.341, 0.0, 0.0], [0.0, 13.555, 0.0], [3.957, 5.0, 38.233]], "species": ["Sc", "Sc", "Sc", "Sc", "Sc", "Sc", "Sc", "Sc", "Sc", "Sc", "Sc", "Sc", "Co", "Co", "Co", "Co", "Co", "Co", "Co", "Co", "Co", "Co", "Co", "Co", "Sc", "Sc", "Sc", "Sc", "Sc", "Sc", "Sc", "Sc", "Sc", "Sc", "Sc", "Sc", "S", "S", "S", "S", "S", "S", "S", "S", "Cd", "Cd", "Cd", "Cd", "Cd", "Cd", "S", "Cd", "S", "S", "S", "Cd", "Cd", "S", "Cd", "S", "Cd", "S", "Cd", "S", "Cd", "S", "Cd", "S", "Cd", "S", "Cd", "S", "Cd", "S", "Cd", "S", "Cd", "S", "Cd", "S", "Cd", "S", "Cd", "S", "Cd", "S", "Cd", "S", "Cd", "S", "Cd", "S", "Cd", "S", "Cd", "S", "Cd", "S", "Cd", "S", "Cd", "S", "Cd", "S", "Cd", "S", "Cd", "S", "Cd", "S", "Cd", "S", "Cd", "S", "Cd", "S", "Cd", "S", "Cd", "S", "Cd", "S", "S", "Cd", "S", "Cd", "S", "Cd", "Cd", "Cd", "Cd", "Sc", "S", "Cd", "Cd", "S", "Sc", "S", "S", "S", "Sc", "S", "S", "Sc", "Sc", "Sc", "Sc", "Sc", "Sc", "Sc", "Sc", "Co", "Sc", "S", "S", "Co", "Co", "Co", "Co", "Co", "Co", "Co", "Co", "Co", "Co", "Co", "Sc", "Sc", "Sc", "Sc", "Sc", "Sc", "Sc", "Sc", "Sc", "Sc", "Sc", "Sc", "Co", "Co", "Co", "Co", "Co", "Co", "Co", "Co", "Co", "Co", "Co", "Co", "Sc", "Sc", "Sc", "Sc", "Sc", "Sc", "Sc", "Sc", "Sc", "Sc", "Sc", "Sc", "Co", "Co", "Co", "Co", "Co", "Co", "Co", "Co", "Co", "Co", "Co", "Co"], "cartesian_positions_angstrom": [[6.232, 3.916, -15.649], [2.082, 12.95, -15.705], [-0.012, 10.674, -15.75], [4.168, 10.67, -15.716], [6.237, 12.944, -15.703], [2.093, 3.92, -15.63], [-0.013, 1.662, -15.67], [6.245, 8.418, -15.664], [0.007, 6.182, -15.668], [2.085, 8.419, -15.638], [4.163, 1.653, -15.622], [4.152, 6.164, -15.606], [8.316, 12.929, -14.249], [-0.017, 3.968, -14.174], [6.246, 6.178, -14.143], [4.193, 8.396, -14.106], [8.308, 8.43, -14.12], [6.255, 10.684, -14.11], [2.072, 10.686, -14.105], [2.056, 1.642, -14.041], [4.17, 12.924, -14.026], [6.271, 1.636, -14.022], [4.178, 3.92, -13.93], [2.076, 6.207, -13.949], [6.49, 3.923, -12.483], [1.909, 12.912, -12.609], [1.849, 3.912, -12.49], [4.166, 10.639, -12.601], [-0.013, 10.658, -12.604], [6.41, 12.902, -12.532], [4.169, 1.605, -12.484], [-0.01, 1.545, -12.458], [2.098, 8.504, -12.413], [6.214, 8.529, -12.394], [8.152, 6.354, -12.5], [4.346, 6.217, -12.364], [4.188, 3.81, -11.428], [2.031, 6.212, -11.427], [4.13, 12.874, -11.463], [8.333, 3.425, -10.743], [0.054, 12.872, -10.838], [6.307, 6.41, -10.754], [0.091, 9.007, -10.633], [4.064, 9.008, -10.623], [6.297, 10.724, -10.233], [2.034, 10.74, -10.168], [2.2, 2.105, -9.718], [6.143, 2.132, -9.693], [6.276, 6.585, -8.11], [6.232, 0.093, -7.884], [2.1, 4.179, -7.853], [2.1, 0.135, -7.827], [6.221, 4.083, -7.821], [6.247, 11.093, -7.78], [2.101, 11.132, -7.724], [2.092, 6.605, -7.406], [4.181, 10.156, -6.628], [4.279, 7.594, -6.709], [4.145, 3.374, -6.593], [4.182, 0.835, -6.536], [-0.003, 10.183, -6.64], [-0.088, 7.608, -6.708], [0.003, 3.388, -6.634], [-0.018, 0.836, -6.586], [0.0, 0.003, -4.214], [0.0, 11.004, -4.214], [0.0, 6.781, -4.214], [0.0, 4.226, -4.214], [4.17, 0.003, -4.214], [4.17, 11.004, -4.214], [4.17, 6.781, -4.214], [4.17, 4.226, -4.214], [6.256, 10.169, -3.01], [6.256, 7.615, -3.01], [6.256, 3.392, -3.01], [6.256, 0.837, -3.01], [2.085, 10.169, -3.01], [2.085, 7.615, -3.01], [2.085, 3.392, -3.01], [2.085, 0.837, -3.01], [2.085, 0.003, -0.602], [2.085, 11.004, -0.602], [2.085, 6.781, -0.602], [2.085, 4.226, -0.602], [6.256, 0.003, -0.602], [6.256, 11.004, -0.602], [6.256, 6.781, -0.602], [6.256, 4.226, -0.602], [0.0, 10.169, 0.602], [0.0, 7.615, 0.602], [0.0, 3.392, 0.602], [0.0, 0.837, 0.602], [4.17, 10.169, 0.602], [4.17, 7.615, 0.602], [4.17, 3.392, 0.602], [4.17, 0.837, 0.602], [4.17, 0.003, 3.01], [4.17, 11.004, 3.01], [4.17, 6.781, 3.01], [4.17, 4.226, 3.01], [0.0, 0.003, 3.01], [0.0, 11.004, 3.01], [0.0, 6.781, 3.01], [0.0, 4.226, 3.01], [2.085, 10.169, 4.214], [2.085, 7.615, 4.214], [2.085, 3.392, 4.214], [2.085, 0.837, 4.214], [6.256, 10.169, 4.214], [6.256, 7.615, 4.214], [6.256, 3.392, 4.214], [6.256, 0.837, 4.214], [6.236, -0.017, 6.598], [6.474, 11.002, 6.548], [6.132, 6.82, 6.67], [6.218, 4.239, 6.66], [2.076, 0.084, 6.582], [2.178, 11.071, 6.535], [2.212, 6.77, 6.633], [2.019, 4.195, 6.744], [4.294, 10.241, 7.681], [0.019, 7.509, 7.763], [4.166, 0.797, 7.811], [4.168, 3.35, 7.888], [8.325, 0.819, 7.839], [8.214, 3.377, 7.985], [4.148, 7.717, 7.99], [0.268, 10.183, 7.949], [3.697, 12.395, 9.571], [6.408, 10.785, 9.743], [0.658, 12.959, 9.826], [0.04, 8.021, 10.14], [4.223, 4.452, 10.263], [3.954, 8.877, 10.57], [1.622, 10.511, 10.598], [7.932, 3.494, 10.604], [1.889, 4.247, 11.026], [6.328, 7.199, 11.155], [4.302, 0.677, 11.399], [1.719, 6.666, 11.57], [4.883, 2.993, 12.151], [6.123, 11.241, 12.369], [0.09, 0.326, 12.483], [4.237, 6.302, 12.716], [7.908, 6.33, 13.038], [3.764, 11.117, 13.162], [-0.109, 2.809, 13.097], [1.874, 8.71, 13.163], [6.113, 8.842, 13.155], [0.146, 11.35, 13.144], [2.517, 0.563, 13.233], [1.839, 5.08, 13.284], [5.932, 0.092, 13.24], [2.641, 3.102, 13.415], [6.129, 4.537, 13.726], [4.114, 4.416, 14.503], [6.146, 2.377, 14.633], [3.95, 8.858, 14.663], [8.146, 8.885, 14.692], [6.063, 11.14, 14.677], [5.965, 6.6, 14.745], [8.168, 13.507, 14.738], [1.914, 11.097, 14.778], [1.811, 6.817, 14.796], [3.975, 13.135, 14.857], [7.976, 4.559, 14.895], [3.914, 2.055, 16.023], [1.872, 4.406, 16.106], [3.909, 6.675, 16.215], [8.116, 11.162, 16.256], [6.033, 8.902, 16.27], [1.879, 13.382, 16.287], [8.18, 2.149, 16.251], [3.985, 11.105, 16.321], [1.861, 8.931, 16.329], [6.068, 13.44, 16.288], [8.108, 6.704, 16.317], [5.966, 4.401, 16.406], [8.108, 8.927, 17.887], [3.954, 8.892, 17.884], [1.864, 11.168, 17.877], [8.133, 13.431, 17.82], [6.058, 11.158, 17.858], [3.968, 13.426, 17.831], [1.896, 2.152, 17.804], [8.131, 4.412, 17.817], [6.022, 2.135, 17.781], [3.894, 4.372, 17.795], [1.857, 6.648, 17.84], [6.006, 6.67, 17.867], [8.123, 11.176, 19.433], [3.957, 11.17, 19.436], [1.874, 13.428, 19.415], [8.124, 2.134, 19.372], [6.039, 13.433, 19.414], [3.95, 2.133, 19.319], [1.862, 4.392, 19.355], [8.117, 6.649, 19.439], [6.021, 4.395, 19.432], [3.935, 6.642, 19.407], [1.862, 8.914, 19.449], [6.032, 8.905, 19.44], [8.113, 8.907, 21.016], [3.953, 8.91, 20.999], [1.858, 11.169, 20.993], [8.116, 13.427, 20.969], [6.049, 11.171, 21.003], [3.962, 13.432, 20.966], [1.862, 2.135, 20.946], [8.121, 4.391, 20.967], [6.039, 2.126, 20.955], [3.936, 4.384, 20.947], [1.849, 6.646, 20.999], [6.039, 6.658, 21.003]]}}, {"contact_face": "(210)", "contact_strains_percent": [-0.3, -3.4], "area_angstrom2": 84.8, "formula": "Cd33Co32S41Sc36", "electron_barrier_eV": -0.28, "hole_barrier_eV": 2.44, "interface_energy_J_per_m2": -0.45, "depth_of_the_deepest_atom_whose_bonding_differs_from_the_bulks_angstrom": 4.1, "k_mesh": [4, 2, 1], "largest_force_eV_per_angstrom": 0.038, "relaxation_settled": true, "thickest_mixed_layer_angstrom": 2.2, "contact_atoms": 68, "contact_atoms_over_3.6_angstrom_from_the_semiconductors": 37, "structure_from_the_learned_potential": {"lattice_angstrom": [[0.0, 6.778, 0.0], [-12.511, 0.0, 0.0], [-2.727, -0.81, 33.874]], "species": ["Sc", "Sc", "Sc", "Sc", "Co", "Co", "Co", "Co", "Sc", "Sc", "Sc", "Sc", "Co", "Co", "Co", "Co", "Sc", "Sc", "Sc", "Sc", "S", "S", "S", "S", "S", "S", "S", "Cd", "Cd", "Cd", "Cd", "S", "Cd", "S", "Cd", "S", "Cd", "S", "Cd", "S", "Cd", "S", "Cd", "S", "Cd", "S", "Cd", "S", "Cd", "S", "Cd", "S", "Cd", "S", "Cd", "S", "Cd", "S", "Cd", "S", "Cd", "S", "Cd", "S", "Cd", "S", "Cd", "S", "Cd", "S", "Cd", "S", "Cd", "S", "Cd", "S", "Cd", "S", "Cd", "Cd", "Cd", "S", "S", "S", "S", "S", "Cd", "Cd", "Sc", "Cd", "S", "S", "S", "S", "Sc", "Sc", "Sc", "S", "Co", "Co", "Co", "Co", "Sc", "Sc", "Sc", "Sc", "Co", "Co", "Co", "Co", "Sc", "Sc", "Sc", "Sc", "Co", "Co", "Co", "Co", "Sc", "Sc", "Sc", "Sc", "Co", "Co", "Co", "Co", "Sc", "Sc", "Sc", "Sc", "Co", "Co", "Co", "Co", "Sc", "Sc", "Sc", "Sc", "Co", "Co", "Co", "Co"], "cartesian_positions_angstrom": [[-12.165, 2.636, -13.453], [-2.78, 2.582, -13.33], [-9.079, 2.645, -13.399], [-5.991, 2.581, -13.292], [-1.178, 4.593, -12.567], [-10.653, 4.668, -12.604], [-4.331, 4.523, -12.516], [-7.533, 4.574, -12.513], [-9.008, 6.608, -12.172], [-5.909, 6.535, -11.984], [-2.63, 6.645, -11.781], [-12.006, 6.737, -11.815], [-4.546, 2.008, -11.417], [-1.032, 2.137, -11.428], [-10.65, 2.357, -11.425], [-8.14, 2.133, -11.023], [-2.825, 3.409, -10.357], [-12.294, 3.915, -10.367], [-6.089, 3.792, -10.319], [-9.26, 4.118, -10.376], [-4.269, 5.457, -10.321], [-6.272, 1.346, -10.081], [-9.802, 0.894, -10.067], [-1.043, 0.557, -9.904], [-10.544, 4.259, -8.071], [-1.992, 4.114, -7.966], [-6.381, 4.305, -7.796], [-6.283, 0.092, -7.797], [-2.118, 6.687, -7.7], [-10.457, 0.052, -7.727], [-8.463, 3.414, -6.606], [-8.362, 0.885, -6.584], [-4.197, 3.453, -6.637], [-4.161, 0.878, -6.642], [-12.512, 3.348, -6.554], [-12.51, 0.831, -6.56], [-4.17, 0.003, -4.214], [-4.17, 4.226, -4.214], [-12.511, 0.003, -4.214], [-12.511, 4.226, -4.214], [-8.341, 0.003, -4.214], [-8.341, 4.226, -4.214], [-6.256, 3.392, -3.01], [-6.256, 0.837, -3.01], [-2.085, 3.392, -3.01], [-2.085, 0.837, -3.01], [-10.426, 3.392, -3.01], [-10.426, 0.837, -3.01], [-2.085, 0.003, -0.602], [-2.085, 4.226, -0.602], [-10.426, 0.003, -0.602], [-10.426, 4.226, -0.602], [-6.256, 0.003, -0.602], [-6.256, 4.226, -0.602], [-4.17, 3.392, 0.602], [-4.17, 0.837, 0.602], [-12.511, 3.392, 0.602], [-12.511, 0.837, 0.602], [-8.341, 3.392, 0.602], [-8.341, 0.837, 0.602], [-12.511, 0.003, 3.01], [-12.511, 4.226, 3.01], [-8.341, 0.003, 3.01], [-8.341, 4.226, 3.01], [-4.17, 0.003, 3.01], [-4.17, 4.226, 3.01], [-2.085, 3.392, 4.214], [-2.085, 0.837, 4.214], [-10.426, 3.392, 4.214], [-10.426, 0.837, 4.214], [-6.256, 3.392, 4.214], [-6.256, 0.837, 4.214], [-10.464, 0.131, 6.618], [-10.368, 4.338, 6.613], [-6.282, 0.033, 6.647], [-6.175, 4.245, 6.538], [-2.148, 0.077, 6.719], [-2.15, 4.275, 6.59], [0.004, 3.315, 7.261], [-4.195, 3.135, 7.622], [-8.271, 3.378, 7.671], [-8.39, 0.896, 7.85], [-12.5, 0.953, 7.926], [-4.235, 0.6, 8.175], [-7.624, 4.644, 9.767], [-4.036, 3.798, 10.017], [-9.034, 6.803, 10.229], [-11.651, 0.757, 10.454], [-5.565, 5.756, 10.564], [-3.619, 1.244, 10.872], [-1.168, 6.04, 10.747], [-6.906, 1.126, 11.397], [-10.135, 2.971, 11.866], [-0.952, 2.788, 11.911], [-2.743, 4.599, 11.97], [-11.827, 4.788, 11.923], [-8.307, 4.576, 12.152], [-5.526, 4.649, 12.85], [-10.16, 6.421, 12.798], [-4.111, 6.417, 12.994], [-6.854, 6.371, 13.05], [-0.978, 6.467, 12.985], [-5.49, 1.902, 13.379], [-8.596, 1.628, 13.392], [-11.744, 1.688, 13.46], [-2.454, 1.724, 13.638], [-0.848, 3.815, 14.102], [-10.155, 3.796, 14.104], [-4.032, 3.863, 14.277], [-7.008, 3.88, 14.308], [-11.757, 5.792, 14.874], [-2.398, 5.789, 14.97], [-8.66, 5.834, 14.988], [-5.503, 5.948, 15.17], [-10.191, 1.093, 15.534], [-0.824, 1.067, 15.544], [-3.98, 1.159, 15.65], [-7.075, 1.153, 15.58], [-11.766, 3.103, 16.213], [-2.374, 3.132, 16.365], [-5.529, 3.12, 16.415], [-8.665, 3.092, 16.286], [-10.203, 5.132, 16.991], [-0.811, 5.145, 16.985], [-3.953, 5.159, 17.117], [-7.09, 5.155, 17.113], [-11.759, 0.412, 17.665], [-2.391, 0.405, 17.7], [-5.516, 0.428, 17.851], [-8.631, 0.412, 17.76], [-10.209, 2.427, 18.383], [-0.803, 2.441, 18.329], [-3.954, 2.464, 18.406], [-7.102, 2.445, 18.486], [-11.773, 4.452, 19.011], [-2.378, 4.528, 19.167], [-5.506, 4.492, 19.242], [-8.649, 4.437, 19.126], [-10.195, 6.465, 19.762], [-0.809, 6.501, 19.778], [-3.906, 6.499, 19.925], [-7.088, 6.484, 19.934]]}, "structure_relaxed_in_r2scan": {"lattice_angstrom": [[0.0, 6.778, 0.0], [-12.511, 0.0, 0.0], [-2.73, -0.758, 33.915]], "species": ["Sc", "Sc", "Sc", "Sc", "Co", "Co", "Co", "Co", "Sc", "Sc", "Sc", "Sc", "Co", "Co", "Co", "Co", "Sc", "Sc", "Sc", "Sc", "S", "S", "S", "S", "S", "S", "S", "Cd", "Cd", "Cd", "Cd", "S", "Cd", "S", "Cd", "S", "Cd", "S", "Cd", "S", "Cd", "S", "Cd", "S", "Cd", "S", "Cd", "S", "Cd", "S", "Cd", "S", "Cd", "S", "Cd", "S", "Cd", "S", "Cd", "S", "Cd", "S", "Cd", "S", "Cd", "S", "Cd", "S", "Cd", "S", "Cd", "S", "Cd", "S", "Cd", "S", "Cd", "S", "Cd", "Cd", "Cd", "S", "S", "S", "S", "S", "Cd", "Cd", "Sc", "Cd", "S", "S", "S", "S", "Sc", "Sc", "Sc", "S", "Co", "Co", "Co", "Co", "Sc", "Sc", "Sc", "Sc", "Co", "Co", "Co", "Co", "Sc", "Sc", "Sc", "Sc", "Co", "Co", "Co", "Co", "Sc", "Sc", "Sc", "Sc", "Co", "Co", "Co", "Co", "Sc", "Sc", "Sc", "Sc", "Co", "Co", "Co", "Co", "Sc", "Sc", "Sc", "Sc", "Co", "Co", "Co", "Co"], "cartesian_positions_angstrom": [[-12.163, 2.612, -13.473], [-2.777, 2.57, -13.353], [-9.061, 2.604, -13.418], [-5.97, 2.555, -13.285], [-1.178, 4.596, -12.612], [-10.65, 4.645, -12.657], [-4.32, 4.548, -12.547], [-7.532, 4.567, -12.567], [-9.03, 6.595, -12.14], [-5.934, 6.558, -11.969], [-2.638, 6.665, -11.807], [-12.033, 6.73, -11.881], [-4.515, 2.023, -11.41], [-1.048, 2.148, -11.45], [-10.633, 2.318, -11.48], [-8.079, 2.108, -11.056], [-2.818, 3.461, -10.378], [-12.273, 3.925, -10.453], [-6.084, 3.821, -10.347], [-9.248, 4.052, -10.414], [-4.264, 5.495, -10.33], [-6.222, 1.385, -10.053], [-9.766, 0.933, -10.058], [-1.008, 0.566, -9.922], [-10.551, 4.27, -8.069], [-2.05, 4.132, -7.922], [-6.384, 4.327, -7.791], [-6.281, 0.103, -7.826], [-2.125, 6.704, -7.756], [-10.458, 0.067, -7.769], [-8.467, 3.428, -6.646], [-8.361, 0.893, -6.566], [-4.225, 3.45, -6.662], [-4.158, 0.875, -6.619], [-12.528, 3.36, -6.595], [-12.514, 0.834, -6.551], [-4.17, 0.003, -4.214], [-4.17, 4.226, -4.214], [-12.511, 0.003, -4.214], [-12.511, 4.226, -4.214], [-8.341, 0.003, -4.214], [-8.341, 4.226, -4.214], [-6.256, 3.392, -3.01], [-6.256, 0.837, -3.01], [-2.085, 3.392, -3.01], [-2.085, 0.837, -3.01], [-10.426, 3.392, -3.01], [-10.426, 0.837, -3.01], [-2.085, 0.003, -0.602], [-2.085, 4.226, -0.602], [-10.426, 0.003, -0.602], [-10.426, 4.226, -0.602], [-6.256, 0.003, -0.602], [-6.256, 4.226, -0.602], [-4.17, 3.392, 0.602], [-4.17, 0.837, 0.602], [-12.511, 3.392, 0.602], [-12.511, 0.837, 0.602], [-8.341, 3.392, 0.602], [-8.341, 0.837, 0.602], [-12.511, 0.003, 3.01], [-12.511, 4.226, 3.01], [-8.341, 0.003, 3.01], [-8.341, 4.226, 3.01], [-4.17, 0.003, 3.01], [-4.17, 4.226, 3.01], [-2.085, 3.392, 4.214], [-2.085, 0.837, 4.214], [-10.426, 3.392, 4.214], [-10.426, 0.837, 4.214], [-6.256, 3.392, 4.214], [-6.256, 0.837, 4.214], [-10.473, 0.129, 6.639], [-10.379, 4.335, 6.608], [-6.277, 0.019, 6.662], [-6.188, 4.236, 6.524], [-2.139, 0.069, 6.752], [-2.133, 4.275, 6.573], [0.002, 3.312, 7.32], [-4.196, 3.141, 7.614], [-8.276, 3.365, 7.694], [-8.387, 0.885, 7.826], [-12.501, 0.942, 7.937], [-4.239, 0.616, 8.128], [-7.621, 4.637, 9.761], [-4.024, 3.801, 9.991], [-9.023, 6.793, 10.255], [-11.64, 0.639, 10.555], [-5.574, 5.744, 10.624], [-3.665, 1.29, 10.917], [-1.119, 5.857, 10.635], [-6.895, 1.122, 11.409], [-10.125, 2.916, 11.884], [-0.984, 2.648, 11.91], [-2.754, 4.589, 11.975], [-11.845, 4.699, 11.992], [-8.276, 4.52, 12.162], [-5.524, 4.599, 12.832], [-10.169, 6.366, 12.852], [-4.107, 6.41, 13.01], [-6.88, 6.351, 13.058], [-0.925, 6.528, 12.869], [-5.528, 1.903, 13.418], [-8.583, 1.619, 13.433], [-11.73, 1.714, 13.522], [-2.495, 1.734, 13.686], [-0.878, 3.815, 14.117], [-10.149, 3.812, 14.125], [-4.021, 3.871, 14.312], [-7.016, 3.872, 14.357], [-11.766, 5.803, 14.902], [-2.383, 5.807, 14.956], [-8.663, 5.831, 15.021], [-5.51, 5.94, 15.156], [-10.191, 1.092, 15.578], [-0.821, 1.087, 15.578], [-3.987, 1.155, 15.672], [-7.073, 1.152, 15.631], [-11.763, 3.124, 16.271], [-2.385, 3.16, 16.391], [-5.523, 3.144, 16.437], [-8.658, 3.106, 16.324], [-10.212, 5.145, 17.032], [-0.81, 5.166, 17.014], [-3.948, 5.183, 17.11], [-7.092, 5.168, 17.133], [-11.759, 0.427, 17.704], [-2.39, 0.429, 17.719], [-5.522, 0.452, 17.856], [-8.639, 0.429, 17.795], [-10.207, 2.451, 18.414], [-0.806, 2.467, 18.364], [-3.951, 2.487, 18.426], [-7.102, 2.483, 18.503], [-11.777, 4.488, 19.075], [-2.385, 4.554, 19.192], [-5.506, 4.535, 19.262], [-8.654, 4.476, 19.178], [-10.206, 6.506, 19.818], [-0.81, 6.543, 19.804], [-3.912, 6.542, 19.905], [-7.092, 6.526, 19.948]]}}, {"contact_face": "(110)", "contact_strains_percent": [3.5, -2.0], "area_angstrom2": 113.1, "formula": "Cd48Co54S57Sc55", "electron_barrier_eV": -0.08, "hole_barrier_eV": 2.24, "interface_energy_J_per_m2": -0.05, "rough_electron_barriers_at_the_semiconductors_upper_and_lower_faces_from_the_field_in_its_middle_eV": [0.06, -0.22], "depth_of_the_deepest_atom_whose_bonding_differs_from_the_bulks_angstrom": 4.2, "k_mesh": [4, 4, 1], "largest_force_eV_per_angstrom": 0.096, "relaxation_settled": true, "thickest_mixed_layer_angstrom": 3.1, "contact_atoms": 109, "contact_atoms_over_3.6_angstrom_from_the_semiconductors": 55, "structure_from_the_learned_potential": {"lattice_angstrom": [[8.341, 6.778, 0.0], [-8.341, 6.778, 0.0], [1.047, -3.493, 37.539]], "species": ["Co", "Co", "Sc", "Sc", "Co", "Co", "Co", "Sc", "Sc", "Sc", "Sc", "Sc", "Co", "Co", "Sc", "Co", "S", "Co", "Co", "S", "S", "Co", "Co", "S", "Co", "Sc", "Co", "Sc", "Sc", "Sc", "Co", "Co", "Cd", "Cd", "Sc", "Sc", "S", "Sc", "Sc", "S", "Cd", "Cd", "S", "S", "Cd", "S", "S", "Cd", "S", "Cd", "S", "S", "Cd", "Cd", "Cd", "S", "Cd", "S", "Cd", "S", "Cd", "S", "Cd", "S", "Cd", "S", "Cd", "S", "Cd", "S", "Cd", "S", "Cd", "S", "Cd", "S", "Cd", "S", "Cd", "S", "Cd", "S", "Cd", "S", "Cd", "S", "Cd", "S", "Cd", "S", "Cd", "S", "Cd", "S", "Cd", "S", "Cd", "S", "Cd", "S", "Cd", "S", "Cd", "S", "Cd", "S", "Cd", "S", "Cd", "S", "Cd", "S", "Cd", "S", "Cd", "S", "Cd", "S", "Cd", "Cd", "S", "S", "Cd", "Cd", "S", "S", "Cd", "Cd", "S", "Cd", "S", "Sc", "Sc", "Sc", "S", "S", "S", "Sc", "Sc", "Sc", "Sc", "Co", "S", "Co", "Co", "Co", "Co", "Co", "S", "S", "Sc", "Sc", "Sc", "Sc", "Sc", "Sc", "Co", "Sc", "Sc", "Co", "Co", "Co", "Co", "Co", "Co", "Co", "Co", "Co", "Co", "Co", "Co", "Co", "Co", "Co", "Sc", "Sc", "Sc", "Sc", "Sc", "Sc", "Sc", "Sc", "Co", "Co", "Co", "Co", "Co", "Co", "Co", "Co", "Sc", "Sc", "Sc", "Sc", "Sc", "Sc", "Sc", "Sc", "Co", "Co", "Co", "Co", "Co", "Co", "Co", "Co", "Sc", "Sc", "Sc", "Sc", "Sc", "Sc", "Sc", "Sc"], "cartesian_positions_angstrom": [[6.246, 8.572, -15.193], [2.013, 11.806, -15.137], [8.189, 6.75, -15.232], [1.067, 9.388, -15.023], [-0.97, 11.048, -14.889], [0.726, 2.442, -15.032], [3.042, 7.557, -15.027], [-2.037, 8.558, -14.92], [4.164, 10.146, -14.965], [-1.114, 4.309, -14.865], [-5.272, 7.663, -14.756], [2.098, 4.93, -14.648], [-0.048, 6.833, -14.765], [-3.158, 6.033, -14.789], [5.173, 5.958, -14.641], [4.306, 3.45, -14.545], [-4.92, 5.427, -13.542], [2.449, 2.734, -13.279], [4.422, 8.168, -13.35], [0.818, 1.144, -13.165], [-2.204, 2.73, -13.143], [-0.191, 9.041, -12.877], [6.888, 7.474, -13.061], [0.267, 5.458, -12.838], [2.422, 10.225, -12.673], [1.816, 7.58, -12.717], [0.107, 3.177, -12.708], [-2.023, 10.548, -12.434], [0.722, 11.919, -12.865], [-1.97, 6.658, -12.525], [3.88, 3.946, -12.116], [-3.39, 4.413, -12.458], [4.839, 6.271, -11.624], [-5.125, 8.418, -10.973], [-0.561, 0.81, -10.834], [1.998, 4.712, -10.771], [-0.444, 11.874, -10.586], [0.886, 9.735, -10.467], [4.035, 9.093, -11.056], [0.166, 3.147, -10.434], [-5.002, 5.507, -10.675], [-2.15, 4.363, -10.175], [-1.28, 8.488, -10.942], [2.152, 7.405, -10.163], [-3.374, 10.699, -9.768], [5.695, 7.937, -9.607], [2.086, 10.777, -8.2], [-6.2, 6.763, -8.4], [2.174, 4.255, -8.016], [-2.102, 6.751, -7.198], [-2.154, 10.985, -7.596], [-2.054, 4.319, -7.633], [6.291, 6.725, -7.446], [2.168, 6.739, -7.631], [0.141, 3.36, -6.666], [0.223, 0.775, -6.736], [-4.27, 3.48, -6.651], [4.156, 7.713, -6.498], [4.047, 3.332, -6.533], [-4.347, 7.573, -6.671], [0.123, 10.285, -6.638], [0.074, 7.712, -6.601], [4.17, 6.781, -4.214], [4.17, 4.226, -4.214], [0.0, 6.781, -4.214], [0.0, 4.226, -4.214], [0.0, 0.003, -4.214], [0.0, 11.004, -4.214], [-4.17, 6.781, -4.214], [-4.17, 4.226, -4.214], [2.085, 3.392, -3.01], [-6.256, 7.615, -3.01], [-2.085, 3.392, -3.01], [6.256, 7.615, -3.01], [-2.085, 10.169, -3.01], [-2.085, 7.615, -3.01], [2.085, 10.169, -3.01], [2.085, 7.615, -3.01], [6.256, 6.781, -0.602], [-2.085, 11.004, -0.602], [2.085, 6.781, -0.602], [2.085, 4.226, -0.602], [-6.256, 6.781, -0.602], [2.085, 11.004, -0.602], [-2.085, 6.781, -0.602], [-2.085, 4.226, -0.602], [4.17, 3.392, 0.602], [-4.17, 7.615, 0.602], [0.0, 3.392, 0.602], [0.0, 0.837, 0.602], [0.0, 10.169, 0.602], [0.0, 7.615, 0.602], [-4.17, 3.392, 0.602], [4.17, 7.615, 0.602], [0.0, 0.003, 3.01], [0.0, 11.004, 3.01], [4.17, 6.781, 3.01], [4.17, 4.226, 3.01], [-4.17, 6.781, 3.01], [-4.17, 4.226, 3.01], [0.0, 6.781, 3.01], [0.0, 4.226, 3.01], [-2.085, 10.169, 4.214], [-2.085, 7.615, 4.214], [2.085, 3.392, 4.214], [-6.256, 7.615, 4.214], [2.085, 10.169, 4.214], [2.085, 7.615, 4.214], [-2.085, 3.392, 4.214], [6.256, 7.615, 4.214], [-6.196, 6.712, 6.596], [2.191, 10.956, 6.63], [6.144, 6.879, 6.597], [-2.148, 11.087, 6.584], [-2.029, 6.731, 6.616], [-2.103, 4.202, 6.607], [2.103, 6.814, 6.633], [1.966, 4.266, 6.603], [-4.264, 10.205, 7.592], [-0.022, 10.178, 7.485], [0.012, 0.98, 7.537], [0.059, 7.655, 7.932], [4.282, 10.102, 8.062], [-0.049, 3.534, 8.116], [-4.124, 7.608, 7.873], [4.13, 7.514, 8.103], [-4.291, 5.146, 10.037], [7.4, 7.2, 9.722], [4.029, 3.865, 10.176], [-0.955, 5.152, 10.147], [-0.037, 10.875, 10.059], [0.909, 8.477, 10.282], [-4.004, 8.14, 10.345], [4.224, 7.217, 10.733], [1.702, 6.185, 11.071], [-6.351, 7.759, 11.127], [-1.651, 8.083, 11.143], [1.49, 3.526, 11.092], [-2.771, 3.152, 11.474], [-2.234, 11.532, 11.601], [0.973, 12.273, 11.857], [3.533, 5.227, 11.911], [3.075, 9.248, 11.927], [-2.633, 6.256, 11.892], [6.618, 7.514, 12.001], [-0.514, 9.728, 11.979], [-0.14, 6.881, 12.052], [-4.897, 6.429, 12.198], [-0.569, 2.634, 12.429], [2.595, 3.776, 13.311], [-2.178, 8.969, 13.773], [-1.172, 5.067, 13.778], [1.949, 6.184, 13.807], [-0.092, 0.642, 14.1], [5.163, 6.702, 13.888], [-5.371, 8.178, 13.896], [4.572, 4.122, 13.921], [1.065, 9.891, 13.912], [-4.294, 4.169, 13.914], [3.249, 8.423, 14.027], [0.689, 3.247, 14.083], [-2.097, 2.506, 14.021], [-0.98, 11.689, 13.893], [-3.422, 6.53, 14.045], [-6.314, 5.745, 14.148], [-0.096, 7.601, 14.214], [0.447, 5.434, 16.081], [-0.571, 9.563, 16.109], [-3.726, 8.763, 16.068], [3.612, 6.296, 16.091], [2.568, 10.469, 16.14], [6.73, 7.088, 16.15], [-2.695, 4.57, 16.112], [-6.847, 7.973, 16.134], [1.542, 7.946, 16.21], [0.464, 12.084, 16.166], [-2.59, 11.29, 16.08], [4.658, 8.819, 16.172], [-4.789, 6.235, 16.222], [-0.615, 2.943, 16.21], [-1.662, 7.059, 16.163], [2.593, 3.75, 16.019], [-0.102, 7.493, 18.308], [-1.129, 11.726, 18.261], [4.096, 4.113, 18.247], [3.099, 8.387, 18.314], [-6.295, 5.844, 18.324], [-2.14, 2.454, 18.344], [-3.208, 6.672, 18.369], [1.003, 3.291, 18.3], [0.979, 10.053, 18.305], [-0.059, 0.774, 18.257], [5.158, 6.65, 18.277], [-4.218, 4.156, 18.339], [-5.275, 8.386, 18.308], [-1.112, 5.014, 18.363], [-2.172, 9.186, 18.274], [2.044, 5.75, 18.26], [-0.665, 9.627, 20.386], [6.72, 7.122, 20.432], [3.607, 6.245, 20.38], [2.584, 10.5, 20.446], [-6.818, 7.932, 20.548], [-2.653, 4.571, 20.558], [-3.738, 8.772, 20.57], [0.458, 5.384, 20.461], [0.43, 12.252, 20.332], [-0.569, 2.862, 20.484], [4.654, 8.817, 20.438], [-4.757, 6.257, 20.578], [2.514, 3.622, 20.509], [-1.663, 7.163, 20.556], [-2.692, 11.278, 20.427], [1.49, 7.881, 20.33]]}, "structure_relaxed_in_r2scan": {"lattice_angstrom": [[8.341, 6.778, 0.0], [-8.341, 6.778, 0.0], [1.051, -3.48, 37.541]], "species": ["Co", "Co", "Sc", "Sc", "Co", "Co", "Co", "Sc", "Sc", "Sc", "Sc", "Sc", "Co", "Co", "Sc", "Co", "S", "Co", "Co", "S", "S", "Co", "Co", "S", "Co", "Sc", "Co", "Sc", "Sc", "Sc", "Co", "Co", "Cd", "Cd", "Sc", "Sc", "S", "Sc", "Sc", "S", "Cd", "Cd", "S", "S", "Cd", "S", "S", "Cd", "S", "Cd", "S", "S", "Cd", "Cd", "Cd", "S", "Cd", "S", "Cd", "S", "Cd", "S", "Cd", "S", "Cd", "S", "Cd", "S", "Cd", "S", "Cd", "S", "Cd", "S", "Cd", "S", "Cd", "S", "Cd", "S", "Cd", "S", "Cd", "S", "Cd", "S", "Cd", "S", "Cd", "S", "Cd", "S", "Cd", "S", "Cd", "S", "Cd", "S", "Cd", "S", "Cd", "S", "Cd", "S", "Cd", "S", "Cd", "S", "Cd", "S", "Cd", "S", "Cd", "S", "Cd", "S", "Cd", "S", "Cd", "Cd", "S", "S", "Cd", "Cd", "S", "S", "Cd", "Cd", "S", "Cd", "S", "Sc", "Sc", "Sc", "S", "S", "S", "Sc", "Sc", "Sc", "Sc", "Co", "S", "Co", "Co", "Co", "Co", "Co", "S", "S", "Sc", "Sc", "Sc", "Sc", "Sc", "Sc", "Co", "Sc", "Sc", "Co", "Co", "Co", "Co", "Co", "Co", "Co", "Co", "Co", "Co", "Co", "Co", "Co", "Co", "Co", "Sc", "Sc", "Sc", "Sc", "Sc", "Sc", "Sc", "Sc", "Co", "Co", "Co", "Co", "Co", "Co", "Co", "Co", "Sc", "Sc", "Sc", "Sc", "Sc", "Sc", "Sc", "Sc", "Co", "Co", "Co", "Co", "Co", "Co", "Co", "Co", "Sc", "Sc", "Sc", "Sc", "Sc", "Sc", "Sc", "Sc"], "cartesian_positions_angstrom": [[6.256, 8.547, -15.184], [2.006, 11.818, -15.123], [8.181, 6.766, -15.235], [1.042, 9.398, -15.012], [-1.009, 11.067, -14.914], [0.723, 2.459, -15.023], [3.016, 7.592, -15.041], [-2.067, 8.571, -14.912], [4.14, 10.121, -14.914], [-1.132, 4.288, -14.817], [-5.277, 7.643, -14.768], [2.058, 4.917, -14.651], [-0.051, 6.84, -14.785], [-3.118, 6.046, -14.836], [5.128, 5.914, -14.699], [4.261, 3.442, -14.612], [-4.866, 5.457, -13.557], [2.521, 2.675, -13.298], [4.398, 8.077, -13.364], [0.792, 1.166, -13.162], [-2.215, 2.642, -13.122], [-0.256, 9.064, -12.884], [6.769, 7.299, -13.127], [0.258, 5.496, -12.842], [2.398, 10.182, -12.659], [1.785, 7.608, -12.719], [0.274, 3.27, -12.727], [-1.954, 10.63, -12.398], [0.804, 11.982, -12.866], [-2.002, 6.71, -12.543], [3.907, 3.886, -12.107], [-3.363, 4.421, -12.499], [4.785, 6.224, -11.619], [-5.132, 8.376, -10.932], [-0.651, 0.853, -10.928], [2.005, 4.704, -10.84], [-0.346, 11.962, -10.564], [0.911, 9.769, -10.461], [4.055, 9.079, -11.107], [0.175, 3.147, -10.429], [-5.005, 5.392, -10.706], [-2.123, 4.45, -10.222], [-1.239, 8.516, -10.91], [2.137, 7.377, -10.173], [-3.415, 10.651, -9.764], [5.666, 7.953, -9.593], [2.087, 10.789, -8.178], [-6.192, 6.784, -8.462], [2.186, 4.254, -7.998], [-2.089, 6.77, -7.244], [-2.157, 10.988, -7.604], [-2.047, 4.332, -7.635], [6.307, 6.735, -7.472], [2.18, 6.737, -7.66], [0.129, 3.345, -6.699], [0.23, 0.774, -6.707], [-4.25, 3.47, -6.672], [4.161, 7.708, -6.488], [4.056, 3.328, -6.536], [-4.335, 7.571, -6.66], [0.114, 10.287, -6.65], [0.085, 7.712, -6.59], [4.17, 6.781, -4.214], [4.17, 4.226, -4.214], [0.0, 6.781, -4.214], [0.0, 4.226, -4.214], [0.0, 0.003, -4.214], [0.0, 11.004, -4.214], [-4.17, 6.781, -4.214], [-4.17, 4.226, -4.214], [2.085, 3.392, -3.01], [-6.256, 7.615, -3.01], [-2.085, 3.392, -3.01], [6.256, 7.615, -3.01], [-2.085, 10.169, -3.01], [-2.085, 7.615, -3.01], [2.085, 10.169, -3.01], [2.085, 7.615, -3.01], [6.256, 6.781, -0.602], [-2.085, 11.004, -0.602], [2.085, 6.781, -0.602], [2.085, 4.226, -0.602], [-6.256, 6.781, -0.602], [2.085, 11.004, -0.602], [-2.085, 6.781, -0.602], [-2.085, 4.226, -0.602], [4.17, 3.392, 0.602], [-4.17, 7.615, 0.602], [0.0, 3.392, 0.602], [0.0, 0.837, 0.602], [0.0, 10.169, 0.602], [0.0, 7.615, 0.602], [-4.17, 3.392, 0.602], [4.17, 7.615, 0.602], [0.0, 0.003, 3.01], [0.0, 11.004, 3.01], [4.17, 6.781, 3.01], [4.17, 4.226, 3.01], [-4.17, 6.781, 3.01], [-4.17, 4.226, 3.01], [0.0, 6.781, 3.01], [0.0, 4.226, 3.01], [-2.085, 10.169, 4.214], [-2.085, 7.615, 4.214], [2.085, 3.392, 4.214], [-6.256, 7.615, 4.214], [2.085, 10.169, 4.214], [2.085, 7.615, 4.214], [-2.085, 3.392, 4.214], [6.256, 7.615, 4.214], [-6.196, 6.706, 6.614], [2.188, 10.95, 6.624], [6.151, 6.872, 6.604], [-2.14, 11.078, 6.569], [-2.015, 6.74, 6.639], [-2.104, 4.211, 6.587], [2.11, 6.8, 6.648], [1.96, 4.254, 6.593], [-4.266, 10.214, 7.609], [-0.02, 10.179, 7.53], [0.012, 0.949, 7.546], [0.077, 7.655, 7.938], [4.281, 10.098, 8.102], [-0.074, 3.514, 8.1], [-4.118, 7.614, 7.87], [4.14, 7.494, 8.07], [-4.281, 5.16, 10.073], [7.358, 7.211, 9.739], [4.068, 3.884, 10.15], [-1.018, 5.136, 10.143], [-0.076, 10.856, 10.091], [0.934, 8.5, 10.331], [-4.002, 8.18, 10.359], [4.198, 7.203, 10.745], [1.748, 6.192, 11.051], [-6.367, 7.812, 11.105], [-1.628, 8.049, 11.143], [1.422, 3.558, 11.166], [-2.777, 3.106, 11.458], [-2.228, 11.529, 11.621], [1.003, 12.301, 11.838], [3.541, 5.194, 11.889], [3.072, 9.232, 11.957], [-2.632, 6.274, 11.949], [6.572, 7.484, 12.023], [-0.51, 9.673, 12.012], [-0.122, 6.794, 11.989], [-4.912, 6.461, 12.157], [-0.613, 2.589, 12.469], [2.613, 3.784, 13.32], [-2.164, 9.027, 13.85], [-1.174, 5.021, 13.768], [1.949, 6.173, 13.774], [-0.088, 0.642, 14.091], [5.157, 6.708, 13.907], [-5.371, 8.178, 13.868], [4.566, 4.152, 13.935], [1.054, 9.932, 13.925], [-4.308, 4.168, 13.886], [3.209, 8.395, 14.052], [0.704, 3.244, 14.062], [-2.132, 2.483, 14.056], [-0.986, 11.696, 13.922], [-3.402, 6.553, 14.071], [-6.316, 5.753, 14.14], [-0.106, 7.611, 14.141], [0.426, 5.418, 16.086], [-0.563, 9.59, 16.122], [-3.718, 8.768, 16.088], [3.623, 6.289, 16.108], [2.573, 10.476, 16.154], [6.731, 7.103, 16.16], [-2.7, 4.564, 16.108], [-6.851, 7.981, 16.148], [1.519, 7.935, 16.178], [0.476, 12.115, 16.173], [-2.588, 11.314, 16.101], [4.638, 8.82, 16.17], [-4.778, 6.243, 16.217], [-0.614, 2.925, 16.208], [-1.649, 7.06, 16.154], [2.583, 3.743, 16.02], [-0.099, 7.506, 18.299], [-1.121, 11.741, 18.263], [4.088, 4.122, 18.25], [3.095, 8.375, 18.308], [-6.281, 5.846, 18.33], [-2.136, 2.447, 18.338], [-3.205, 6.67, 18.362], [0.996, 3.303, 18.301], [0.981, 10.054, 18.293], [-0.052, 0.779, 18.276], [5.159, 6.659, 18.285], [-4.22, 4.153, 18.343], [-5.277, 8.383, 18.31], [-1.117, 5.004, 18.347], [-2.176, 9.196, 18.273], [2.03, 5.772, 18.255], [-0.665, 9.64, 20.39], [6.717, 7.107, 20.445], [3.6, 6.24, 20.398], [2.58, 10.504, 20.433], [-6.818, 7.932, 20.554], [-2.639, 4.57, 20.544], [-3.736, 8.78, 20.549], [0.464, 5.408, 20.462], [0.44, 12.258, 20.333], [-0.567, 2.863, 20.5], [4.663, 8.808, 20.449], [-4.744, 6.256, 20.581], [2.524, 3.635, 20.506], [-1.644, 7.154, 20.525], [-2.694, 11.303, 20.433], [1.497, 7.91, 20.336]]}}], "notes_on_the_results": {"notes": ["in cells 1, 2, 3 and 4 the two interfaces together are rich in the semiconductor's anions, as the search could choose among a face's endings and add atoms; a real contact with fewer to draw on could have another barrier", "at electron barriers under 0.18 eV the Fermi level is inside r²SCAN's own conduction band, whose electrons may hold the barrier up", "in all of its cells the two crystals have mixed, so the interface isn't abrupt: the barrier there is that of the mixed layer found, and not of the contact's own crystal and face, and the interface energy includes the heat of that reaction, as far as this thin cell and short search let it go", "the search could add or remove atoms at the chemical potentials given, as if from a reservoir, and the interface energy includes what that gained; had the two crystals been their only source, with pure elements left over, the same cells would give 0.18 J/m², or less if those elements reacted in turn", "the calculated gap is 0.2 to 0.4 eV narrower than the measured one"]}, "run_times": ["structure search with the learned potential PET-MAD, 5 runs (142 to 227 atoms): 889 to 1,386 s each on 16 vCPUs (AMD EPYC, Intel Xeon).", "r²SCAN relaxation in our DFT code, 3 runs (214 to 227 atoms): 202 to 530 s each on 60 vCPUs (AMD EPYC, Intel Xeon).", "r²SCAN single point in our DFT code (227 atoms): 909 s on 60 vCPUs (AMD EPYC).", "r²SCAN single point in our DFT code, 2 runs (214 atoms): 183 to 495 s each on 60 vCPUs (AMD EPYC).", "r²SCAN relaxation in our DFT code (142 atoms): 178 s on 16 vCPUs (AMD EPYC).", "r²SCAN single point in our DFT code (142 atoms): 200 s on 16 vCPUs (Intel Xeon)."]}